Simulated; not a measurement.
{"series": "the step X–H + H on an anion → bare X + H₂, in a cell of charge +1 (X is the site's own atom), at the dangling bonds in a stack of Al₂O₃ on In-terminated InP(001)", "what_changes": "the site", "about": "These values are gathered from the members' own records, and the series may have further members that aren't given here. A pair of members is compared in the methods that have both. The methods disagree on it if two put it in opposite orders, each by more than any stated margin, and it's otherwise too close to tell if one is within that margin. Signs are counted likewise. A percentage is null where the mean size is within the margin. Agreement between methods doesn't show that they're right.", "quantities": [{"quantity": "the reaction energy, in eV", "methods_and_checks": ["Plane-wave PAW DFT, with waves that fade out about a cutoff of 510 eV and end at 561, the one k-point (¼, ¼, ¼) and 0.01 eV of Gaussian smearing. A learned potential proposed each route, and r²SCAN and HSE06 each relaxed its ends and its elastic band, unless a member's note says otherwise. The other hybrids are single points on HSE06's path, and the other functionals on r²SCAN's. Each member has its own lowest route, so the partner atoms can differ, as well as what the series changes. A route has a start and an end. Each is this route's own local minimum, with the reactants or the products side by side, and their lowest form can lie well under it. A site alone was relaxed once from the clean stack's structure, with no search for lower forms. Against 10 measured activation energies of H₂'s reaction with dangling bonds and of the H's loss, with zero-point terms, HSE06 was 0.35 eV off on average (16% of their size). That missed our marks, but beat predicting no change between like cases. The others' mean misses were: HISS 0.36 eV (17%), r²SCAN 0.39 eV (18%). At the Si and Ge of a channel, its barriers counted from H₂ in the gas were on average 0.33 eV too low (21%), and its energies to free an H atom 0.48 eV too high (18%). Some of the measured barriers count from H₂ dissolved in the oxide, which could move that first error by 0.1 eV (6%) either way. Those are all in Si, SiGe, SiC or SiO₂, and no other material's, passivant's or step's energy was checked. For Al₂O₃ on In-terminated InP(001), the HSE06 barrier for electrons from the valence edge of InP into amorphous Al₂O₃, as a mean over its interfaces, is 0.16 eV (4%) over the median of 2 laboratories' measurements, which span 0.6 eV. On Al₂O₃ on In-terminated InP(001): The disorder of so small a cell leaves a built-in field of about 0.5 V/nm in the film, in HSE06, which shifts its levels with depth."], "members": [{"member": "a dangling bond on In, backed by two P and one O, at H114, 0.5 Å into the InP from interface 1, the upper cation-terminated (001) face of InP under Al₂O₃", "note": "In HSE06 and r²SCAN the program warned that an end may lie above its minimum, which would make the barrier from it too low.", "HSE06": 0.27, "HISS": 0.36}, {"member": "a dangling bond on In, backed by two P and one O, at H122, 0.4 Å into the InP from interface 2, the lower cation-terminated (001) face of InP under Al₂O₃", "note": "In HSE06 In2 doesn't end bare, but bonded to O121 too.", "HSE06": 0.42, "HISS": 0.47, "r²SCAN": 0.34}], "agreement": {"margin": 0.05, "all methods": {"on_each_member's_sign": {"agree": 2, "disagree": 0}, "on_each_pair's_order": {"agree": 1, "disagree": 0}}, "HISS against HSE06": {"on_each_member's_sign": {"agree": 2, "disagree": 0}, "on_each_pair's_order": {"agree": 1, "disagree": 0}, "mean_difference": 0.07, "mean_absolute_difference_as_percent_of_the_mean_size": 20.3, "mean_absolute_difference_in_changes_between_members_as_percent_of_their_mean_size": 26.7}}}]}